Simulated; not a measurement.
{"reaction": "GaI3 + NH3 → GaI2(NH2) + HI", "what": "Exchange of I in gallium triiodide with NH3, in the gas", "ligands": {"NH2": "amido"}, "about": "Each species is calculated as one uncharged molecule in vacuum, in its lowest form found, whatever its form in a real solid, liquid or vapour. Molecules are chosen to fill series, and some have never been made.", "series": ["Exchange of I in MI3 with NH3, in the gas", "Exchange of X in GaX3 with NH3, in the gas", "Exchange of I in GaI3 with a co-reactant, in the gas"], "method": {"program": "The DFT code, in Gaussian basis sets, with all electrons and scalar relativity (X2C).", "structures": "Shapes, conformers and spins were searched with the learned potential OrbMol-v2. The lowest few of each spin were then relaxed in PBE0-D3(BJ), which also gave the harmonic vibrations. That used x2c-TZVPPall on C and H, and the energies' basis on other atoms.", "energies": "Single points on those structures, each with a search for lower electronic states, in x2c-TZVPPall (quadruple zeta from K on) with added diffuse functions, and with no counterpoise correction. Open shells are unrestricted, and so is a singlet where that lowers it. Each species has the spin that is lowest in ωB97M-V, which is the main method. ωB97M(2) is a double hybrid.", "CCSD(T)": "On restricted Hartree–Fock orbitals, in x2c-TZVPPall, plus MP2's change on going to x2c-QZVPPall with added diffuse functions. Hf to Hg instead have cc-pwCVTZ-PP and cc-pwCVQZ-PP, with core potentials. The valence is correlated, with any shells just under it, and the rest is frozen. It isn't extrapolated to a complete basis.", "thermal_terms": "An ideal gas at 1 bar, of rigid rotors with PBE0-D3(BJ)'s unscaled harmonic vibrations. The entropy of modes under about 100 cm⁻¹ is damped by Grimme's formula. Only one conformer counts, so entropies and free energies of floppy molecules are rough. All the methods share these terms, and the spin–orbit shift.", "charges_and_bond_orders": "Intrinsic charges and spin populations come from the DFT code's own form of intrinsic atomic orbitals, and bond orders are Wiberg–Mayer indices in similar orbitals.", "spin_orbit_coupling": "Its shift is that of self-consistent two-component PBE0, in a triple-zeta basis with spin–orbit core potentials on heavy atoms. A light degenerate radical has its first-order lowering instead, and a free F, Cl or Br atom has its hydride's shift plus that lowering (an atom's from the DFT code's built-in PBE atom)."}, "check_against_measurements": "This reaction counts as unchecked, as the check had too few cases like it. On 30 measured exchange enthalpies (nearly all the mean, per ligand, of replacing all of a centre's halides, methyls or hydrides with HF or water), ωB97M-V is off by a mean of 5 kJ/mol (11%), and passes the marks that were set beforehand.", "check_of_the_search": "Of 139 random reactions that were searched again, with 2.5 times the effort and other random starts, 0 of 263 species and 2 of 32 saddles came out over 4 kJ/mol lower. The largest fall in a barrier was 41 kJ/mol (13%). The reaction enthalpies moved by a mean of 0.1 kJ/mol (0.04%). That leaves out 1 whose repeat hadn't ended.", "products_less_reactants": {"enthalpy_at_298_K_kJ_per_mol": {"ωB97M-V": 75.4, "PBE0-D3(BJ)": 84.3, "r²SCAN-D4": 79.0, "ωB97M(2)": 78.3, "CCSD(T)": 75.9}, "agreement": "The 5 values agree on its sign. They span 9 kJ/mol, or 12% of ωB97M-V's.", "its_parts_kJ_per_mol": {"ωB97M-V electronic energy": 85.6, "spin–orbit shift": 2.0, "PBE0-D3(BJ) zero-point energy": -12.1, "heating to 298 K": -0.2}, "PBE0-D3(BJ)_entropy_at_298_K_J_per_mol_K": 15, "ωB97M-V_Gibbs_energy_at_1_bar_kJ_per_mol": {"298 K": 71, "500 K": 66, "700 K": 61}, "D3(BJ)_dispersion's_part_of_PBE0's_value_kJ_per_mol": 2.5}, "barrier": {"path": "One step, in the reactant's spin, in which one molecule of the co-reactant binds to the centre, and passes a hydrogen to the leaving ligand's donor atom. No other mechanism was searched, and one may be faster. Any complex of the two reactants isn't calculated here. Where a Lewis acid meets a base such as NH3 or H2O, the barrier from their complex can be higher by 100 kJ/mol or more.", "search": "It's the lowest found in 16 tries with the learned potential OrbMol-v2, refined in ωB97M-V. It was followed downhill to both sides in ωB97M-V too.", "check_against_measurements": "This kind of step is unchecked, as the check had no such case. A check on 9 measured activation energies (of β-hydride elimination from alkyls of B, Al and Ga, and of the decay of SiH4, Si2H6 and GeH4) missed its marks, as only 5 gave a saddle in PBE0. With ωB97M-V added for such saddles, 9 of the same cases give one, and ωB97M-V is off by a mean of 10 kJ/mol (6.3%), and most on Si2H6, whose saddle lies under its products. Its changes between like molecules are 83% off, and too few are clear for a verdict.", "notes": ["PBE0-D3(BJ) gave no saddle here that could be followed down to both sides, so for this barrier the structures and vibrations of the saddle and the reactants are ωB97M-V's.", "In enthalpy the saddle lies below the separate products, so parting those takes more than this barrier."], "from_the_separate_reactants_to_the_saddle_without_tunnelling": {"enthalpy_at_298_K_kJ_per_mol": {"ωB97M-V": 66.4, "PBE0-D3(BJ)": 60.1, "r²SCAN-D4": 55.9, "ωB97M(2)": 68.4, "CCSD(T)": 64.6}, "agreement": "The 5 values agree on its sign. They span 12 kJ/mol, or 19% of ωB97M-V's.", "its_parts_kJ_per_mol": {"ωB97M-V electronic energy": 77.0, "spin–orbit shift": 2.1, "ωB97M-V zero-point energy": -8.6, "heating to 298 K": -4.1}, "ωB97M-V_entropy_at_298_K_J_per_mol_K": -138, "ωB97M-V_Gibbs_energy_at_1_bar_kJ_per_mol": {"298 K": 108, "500 K": 136, "700 K": 165}, "D3(BJ)_dispersion's_part_of_PBE0's_value_kJ_per_mol": -10.5}, "saddle_in_ωB97M-V_with_PBE0's_charges_and_orders": {"imaginary_wavenumber_cm⁻¹": 278, "breaking": [{"bond": "N–H", "length_Å": 1.732, "order": 0.18}, {"bond": "Ga–I", "length_Å": 3.224, "order": 0.23}], "forming": [{"bond": "I–H", "length_Å": 1.696, "order": 0.76}, {"bond": "Ga–N", "length_Å": 1.862, "order": 0.78}], "moving_hydrogen's_intrinsic_charge_e": 0.14, "centre's_intrinsic_charge_e": 0.49, "atoms_Å": "Ga 0.000 0.000 0.000; I -1.551 -1.899 -0.149; I 2.011 -0.965 2.328; I 1.561 0.603 -1.799; N -0.264 1.232 1.372; H 0.926 0.336 2.256; H 0.010 2.184 1.167; H -1.181 1.227 1.799"}}, "rates": {"method": "Transition-state theory for this one path, with no tunnelling or recrossing, for a free precursor molecule in 100 Pa of the co-reactant. It's capped where the step or its reverse would outrun the collisions of hard spheres 5 Å across. Where the two bind by over about 90 kJ/mol, most of the precursor can be held as their complex, and reacts more slowly than this. It's the forward rate alone, in the high-pressure limit, so a small molecule at a reactor's pressure can be far slower, and a surface far faster. The rates aren't checked against measurements, and an error of 10 kJ/mol changes one 8-fold at 300 °C. The methods share their entropies, whose error can be tenfold too, and isn't in the spread.", "200 °C": {"log10_of_the_rate_per_s": {"ωB97M-V": -4.6, "PBE0-D3(BJ)": -4.0, "r²SCAN-D4": -3.5, "ωB97M(2)": -4.9, "CCSD(T)": -4.5}, "spread_across_methods_in_powers_of_ten": 1.4, "in_ωB97M-V": {"set_by": "the saddle", "ΔH_kJ_per_mol": 67, "log10_of_the_prefactor_of_exp(−ΔH/RT)_per_s": 2.8}}, "300 °C": {"log10_of_the_rate_per_s": {"ωB97M-V": -3.3, "PBE0-D3(BJ)": -2.7, "r²SCAN-D4": -2.3, "ωB97M(2)": -3.5, "CCSD(T)": -3.1}, "spread_across_methods_in_powers_of_ten": 1.1, "in_ωB97M-V": {"set_by": "the saddle", "ΔH_kJ_per_mol": 69, "log10_of_the_prefactor_of_exp(−ΔH/RT)_per_s": 3.0}}, "400 °C": {"log10_of_the_rate_per_s": {"ωB97M-V": -2.3, "PBE0-D3(BJ)": -1.9, "r²SCAN-D4": -1.5, "ωB97M(2)": -2.5, "CCSD(T)": -2.2}, "spread_across_methods_in_powers_of_ten": 1.0, "in_ωB97M-V": {"set_by": "the saddle", "ΔH_kJ_per_mol": 70, "log10_of_the_prefactor_of_exp(−ΔH/RT)_per_s": 3.1}}}, "species": [{"species": "GaI3", "name": "gallium triiodide", "formula": "GaI3", "spin": "singlet", "starts_relaxed": {"by the learned potential": 16, "by DFT, until clearly higher": 3}, "in_PBE0-D3(BJ)": {"bonds_to_the_centre": [{"ligand": "I", "count": 3, "distances_Å": {"Ga–I": 2.462}, "bond_order": 1.11, "relaxed_force_constant_N_per_m": 173, "ligand's_intrinsic_charge_e": -0.09}], "angles_degrees": {"I–Ga–I": [120]}, "centre's_charge_e": {"intrinsic": 0.28, "Bader": 1.08}, "dipole_moment_D": 0.0, "highest_filled_level_eV": -7.79, "orbital_gap_eV": 5.17, "zero_point_energy_kJ_per_mol": 5.7, "entropy_at_298_K_J_per_mol_K": 375, "strongest_harmonic_infrared_bands_[cm⁻¹,km/mol]": [[287, 110]], "atoms_Å": "Ga 0.000 0.000 0.000; I -2.342 -0.759 -0.041; I 1.279 -0.065 2.103; I 1.063 0.825 -2.063"}}, {"species": "NH3", "name": "ammonia", "formula": "H3N", "smiles": "N", "spin": "singlet"}, {"species": "GaI2(NH2)", "name": "amidodiiodogallium", "formula": "H2GaI2N", "spin": "singlet", "starts_relaxed": {"by the learned potential": 24, "by DFT, until clearly higher": 3}, "in_PBE0-D3(BJ)": {"bonds_to_the_centre": [{"ligand": "I", "count": 2, "distances_Å": {"Ga–I": 2.465}, "bond_order": 1.09, "relaxed_force_constant_N_per_m": 172, "ligand's_intrinsic_charge_e": -0.13}, {"ligand": "NH2", "count": 1, "distances_Å": {"Ga–N": 1.79}, "bond_order": 1.03, "relaxed_force_constant_N_per_m": 314, "ligand's_intrinsic_charge_e": -0.29}], "angles_degrees": {"I–Ga–I": [121], "I–Ga–N": [119]}, "centre's_charge_e": {"intrinsic": 0.55, "Bader": 1.31}, "dipole_moment_D": 1.91, "highest_filled_level_eV": -7.68, "orbital_gap_eV": 5.96, "zero_point_energy_kJ_per_mol": 70.2, "entropy_at_298_K_J_per_mol_K": 376, "strongest_harmonic_infrared_bands_[cm⁻¹,km/mol]": [[104, 49], [175, 91], [283, 57], [730, 74], [761, 73]], "atoms_Å": "Ga 0.000 0.000 0.000; I 0.471 -1.767 1.653; I -2.233 1.031 -0.162; N 1.284 0.499 -1.143; H 1.179 1.290 -1.755; H 2.237 0.195 -1.044"}}, {"species": "HI", "name": "hydrogen iodide", "formula": "HI", "smiles": "I", "spin": "singlet"}], "run_times": ["search over shapes, conformers and spins, with the learned potential OrbMol-v2, 4 runs (2 to 6 atoms): 10 to 33 s each on 4 vCPUs (AMD EPYC).", "PBE0-D3(BJ) relaxations and vibrations, in the DFT code, 4 runs (2 to 6 atoms): 7 to 599 s each on 4 vCPUs (AMD EPYC).", "single points in four functionals, with PBE0's charges and bond orders, in the DFT code, 6 runs (2 to 6 atoms): 7 to 166 s each on 4 vCPUs (AMD EPYC).", "PBE0 single points without and with spin–orbit coupling, in the DFT code, 7 runs (2 to 8 atoms): 3 to 20 s each on 4 vCPUs (AMD EPYC).", "CCSD(T) in a triple-zeta basis, and MP2 in a quadruple-zeta one, in the DFT code, 4 runs (4 to 8 atoms): 24 to 120 s each on 16 vCPUs (AMD EPYC).", "CCSD(T) in a triple-zeta basis, and MP2 in a quadruple-zeta one, in the DFT code, 3 runs (2 to 4 atoms): 3 to 4 s each on 4 vCPUs (AMD EPYC).", "search for the saddle point, with the learned potential OrbMol-v2 (8 atoms): 63 s on 4 vCPUs (Intel Xeon).", "PBE0-D3(BJ) saddle search and vibrations, in the DFT code (8 atoms): 859 s on 8 vCPUs (AMD EPYC).", "ωB97M-V saddle search, relaxations and vibrations, in the DFT code (8 atoms): 857 s on 16 vCPUs (AMD EPYC).", "single points in four functionals, with PBE0's charges and bond orders, in the DFT code (8 atoms): 123 s on 8 vCPUs (AMD EPYC)."]}